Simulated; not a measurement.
{"step": "TiBr4* → TiBr3* + Br*", "covered_by": "Cl*, 14 in the cell, or 10.3 a nm²", "face": "C54-TiSi₂(111)", "about": "Part of a network of reactions for the thermal atomic layer deposition of TiSi2 on itself. The slab was cut from the crystal at rev-vdW-DF2's lattice (a = 4.805, b = 8.267, c = 8.541 Å), and is 6.9 Å thick, with its lowest 42% of atoms held and Si outermost. In rev-vdW-DF2 it had the lowest surface energy of 26 endings of 9 low-index faces that aren't polar, each in its smallest cell, at chemical potentials midway between those of the film's equilibria with its two neighbouring solids. In rev-vdW-DF2's tests of this slab with Cl, CO and an adatom, a finer k-mesh than the energies' moved an energy of adsorption by up to 0.01 eV (1.1%), a wider cell (where the site was the same) by 0.006 eV (0.5%), and more held layers by 0.04 eV (3.5%), where the percentages are of those energies' mean size. The film is taken to be this form of the crystal, though it may grow in another, or be amorphous.", "method": "Plane-wave PAW DFT in our DFT code. rev-vdW-DF2 made the structures and vibrations, from starts that learned potentials proposed, and r²SCAN+rVV10, optB88-vdW and RPBE are single points on those structures. optB88-vdW is close kin to rev-vdW-DF2, so their agreement shows little. RPBE has no dispersion, so it binds large fragments too weakly, to the slab and to each other. A star marks what is adsorbed. Energies are electronic, with no zero-point energy unless they say so. PET-MAD ran with D3 dispersion. The slab is Ti24Si48, with its lowest 30 atoms held, in a cell of 1.36 nm² by 25 Å, with a dipole correction. Its k-mesh is 2×2 shifted for structures and 3×3 for energies, which are extrapolated from a Gaussian smearing of 0.2 eV. Each energy had a search for lower electronic states. rev-vdW-DF2's also tested for a magnet, and the other methods have spin only where it found one. In a bond or a structure the slab's atoms are marked (s) and the layer's (l), and z is from the slab's highest atom under the layer alone. Atoms count as bonded within 1.22 times the sum of their covalent radii plus 0.1 Å, and hollows of different stacking aren't told apart. Wavenumbers are with the slab held still, so by the reduced mass the stretch of a bond to one of its atoms is too low, by up to about half where that atom is much the lighter. The layer is held still too, so the stretch of a heavy atom's bond to one of its light atoms can be several times too low. The layer's copies are spectators, and whatever the equation names is added to them. Every structure has that same count, which stay whole on the slab but are arranged anew, and its energy is taken against the layer alone, as its own search arranged it, which needn't be the lowest way. What is added can squeeze the spectators into the rest of a small cell, which can cost more than on a wide face at this coverage. Only a metal atom that is added, bare or in a complex, may bond to spectators, and not if one of its ligands is their like. Any other bond to one counts as another species, and so as another step. Whether such a layer would form, or last at a process's temperature, isn't tested here. Each reactant and product is at its lowest found, in a cell of its own with the whole layer. But TiBr4* was sought by landing the free molecule, so a lower form may lie behind a barrier. A path may pass through such a form, and the values still count from the given one.", "the_layer_alone_in_rev-vdW-DF2": {"copies_by_their_bonds": {"Cl to 1 Si and 1 Ti": 6, "Cl to 1 Si": 6, "Cl to 1 Si and 2 Ti": 2}, "it_rebuilds_the_face": "It moves atoms of the slab by up to about 1.6 Å."}, "search": "The learned potential PET-MAD began 18 scans and 40 guesses with the bonds half made, tried tops in 80 further arrangements of the spectators, and refined the lowest. DFT tried 2 of its lowest paths, and a lower one may exist. Moves between sites, of the spectators too, are taken to be faster than the step.", "known_errors": ["Against 15 barriers of small molecules on Ru, Rh, Ir and NiAl, derived from measurements (three are those of functionals that match molecular beams, one of them RPBE), the mean absolute error was 0.41 eV (46% of the mean size) in rev-vdW-DF2, 0.50 (55%) in r²SCAN+rVV10, 0.35 (39%) in optB88-vdW and 0.16 (18%) in RPBE. On average rev-vdW-DF2 put the 7 from the gas 0.56 eV (77%) too low, the 5 splittings on the surface 0.29 eV (31%) too low and the 3 recombinations 0.28 eV (22%) too high. In rev-vdW-DF2, 29 differences between them of over 0.2 eV (0.87 on average) were 58% off, and 86% had the right sign. So rev-vdW-DF2 missed our pass mark (0.2 eV and 25%, with differences under 50% off and 85% right in sign). RPBE met it. Trends between faces are barely tested. No measured case had a halogen, a precursor or a large ligand, or was on Mo or a silicide.", "In all 26 whole reactions that were checked against tabulated enthalpies (of metal halides, carbonyls and RuO₄), all four methods put the way from the gaseous precursor to the film too far uphill, by a mean 1.6 to 1.9 eV a molecule (47% to 57% of the mean size). Their spread doesn't show this error, and how it's shared among the steps is unknown.", "That check is of clean faces. Among spectators only two values were checked, water's binding among O on Ru and CO's barrier to burning among O on Rh (with 0.44 of a layer, against the measured 0.5), and the mean absolute error was 0.18 eV (20% of the mean size) in rev-vdW-DF2, 0.33 (37%) in r²SCAN+rVV10, 0.18 (21%) in optB88-vdW and 0.27 (30%) in RPBE. These are too few for a pass.", "A lower arrangement may exist. A fragment that is no step's reactant has seldom had such a start.", "Of 161 random states and tops on covered faces, a search twice as long from another seed found one lower by over 0.1 eV for 29 (18%), by 1.12 eV at most, and only a higher one for 25. It found one for 1 of the 2 that had none.", "In 14 random cases with no spin in the narrower cells, VASP's r²SCAN+rVV10 gave the saddles' heights over their two ends within 0.008 eV of this program's on average (1.0% of their mean size), and 0.04 eV at worst."], "outcome": "The top is a saddle that was converged on DFT's forces, with a negative curvature along its mode. DFT relaxations from its two sides gave the structures before and after it. Those could stop at 0.05 eV/Å, so either may be a shelf and no true minimum.", "top_above_the_reactants_eV": {"covered": {"r²SCAN+rVV10": 1.03, "optB88-vdW": 0.97, "RPBE": 1.85}, "clean": {"rev-vdW-DF2": 0.22, "r²SCAN+rVV10": 0.26, "optB88-vdW": 0.23, "RPBE": 0.14}}, "top_above_the_free_molecule_eV": {"covered": {"r²SCAN+rVV10": 0.61, "optB88-vdW": 0.41, "RPBE": 2.07, "signs": "agree"}, "clean": {"rev-vdW-DF2": -0.77, "r²SCAN+rVV10": -0.71, "optB88-vdW": -0.75, "RPBE": 0.68}}, "rise_of_the_top_from_the_clean_face_eV": {"r²SCAN+rVV10": 1.31, "optB88-vdW": 1.16, "RPBE": 1.39, "signs": "agree"}, "rates": {"about": "By transition-state theory, at kT/h over the highest in free energy of the top and the two sides, with no tunnelling, diffusion or count of equivalent paths. Where two fragments meet, a constant is per site, and is to be multiplied by both coverages. The adsorbate's atoms vibrate harmonically on a rigid slab, with imaginary modes and those under 50 cm⁻¹ raised to that, which understates the entropy of what is loosely bound. They leave out the layer's own vibrations and the entropy of its arrangements. The products apart have no energy here, so no rise to them is counted.", "°C": [200, 300, 400], "forward": {"rev-vdW-DF2_zero_point_change_to_the_top_eV": 0.0, "rev-vdW-DF2_prefactor_over_the_top_at_300_°C_per_s": "5.0e+11", "log10_rate_constant_per_s": {"rev-vdW-DF2": [1.3, 3.1, 4.4], "r²SCAN+rVV10": [0.7, 2.6, 4.0], "optB88-vdW": [1.4, 3.2, 4.4], "RPBE": [-8.0, -4.5, -2.1], "range": [9.4, 7.7, 6.5], "range_without_RPBE": [0.7, 0.6, 0.4]}}, "from_the_gas": {"about": "Of an ideal gas that is trapped at every collision, and then either leaves or takes this step, on 15 sites a nm². It assumes a free way to where the path begins, which may be a ready hole in the layer, so the real chance may be orders of magnitude lower.", "collisions_per_site_and_s_at_10_Pa": [4200.0, 3800.0, 3500.0], "log10_chance_per_collision_if_the_way_in_is_free": {"rev-vdW-DF2": [-11.9, -10.6, -9.6], "r²SCAN+rVV10": [-12.1, -10.8, -9.8], "optB88-vdW": [-10.0, -9.0, -8.3], "RPBE": [-27.7, -23.6, -20.8], "range": [17.7, 14.6, 12.5], "range_without_RPBE": [2.1, 1.8, 1.5]}}}, "in_rev-vdW-DF2": {"apart": {"TiBr4*": "it lies clear of the slab"}, "along_the_path": {"before": {"eV_against_the_top_on_the_structures_mesh": -0.23, "parting_Ti1–Br3_Å": 2.69, "bonded": "Br to 1 Si; Ti to a spectator's Cl"}, "top": {"eV_against_the_top_on_the_structures_mesh": 0.0, "parting_Ti1–Br3_Å": 3.87, "bonded": "Br to 1 Si; Ti to a spectator's Cl (×2)"}, "after": {"eV_against_the_top_on_the_structures_mesh": 0.0, "parting_Ti1–Br3_Å": 3.95, "bonded": "Br to 1 Si; Ti to a spectator's Cl (×2)"}}, "at_the_top": {"bonds_to_the_slab_Å": {"Br3–Si(s)": [2.31]}, "own_bonds_Å": {"Ti1–Br2": 2.35, "Ti1–Br4": 2.33, "Ti1–Br5": 2.34}, "bader_charge_e": -0.04, "bader_charges_e": {"Ti1": 1.78, "Br2": -0.43, "Br4": -0.41, "Br5": -0.4}, "work_function_eV": {"the_layer_alone": 5.46, "with_it": 5.28}, "wavenumbers_cm-1": "9 22 32 54 58 71 76 83 88 99 162 169 314 340 371", "to_the_nearest_spectators_Å": ["Ti1–Cl(l) 2.32", "Ti1–Cl(l) 2.85", "Br3–Cl(l) 3.39"], "structure_Å": "Ti1 0.00 0.00 3.11; Br2 0.14 -1.99 4.36; Br3 0.59 3.56 1.73; Br4 -1.80 1.31 3.81; Br5 1.93 1.04 3.95; Si(s) 0.70 3.15 -0.54; Cl(l) 0.56 0.25 0.88; Cl(l) -1.92 -1.61 1.75; Cl(l) 3.62 4.31 0.40"}}, "notes": ["TiBr4* is bound differently on the clean face (Ti to 2 Si and 1 Ti; Br to 1 Ti (×2)), so the two faces' values are of unlike states.", "The two faces' tops are bound in unlike ways, so their difference includes a change of path.", "In RPBE the reactant lies above the free molecule at this structure, so barriers and rates from that state mean little there."], "doubts": ["Some of these results are doubtful; see the notes after them."], "notes_on_the_results": {"doubts": ["TiBr4*, with the layer, moves an atom of the slab by about 2.14 Å, so it doesn't simply lie on the face as that was cut.", "On PET-MAD 8 of 56 starts of TiBr4* broke up, so it may split where it reaches the slab, as most of those starts put it in a ready hole in the layer. Its state is only the lowest that stayed whole.", "In rev-vdW-DF2 1 of 5 starts of TiBr4* on the clean face didn't stay as they were. The lowest of those became TiBr3* + Br*, 0.01 eV below the given state, which may be short-lived.", "On a rigid slab the saddle has no imaginary mode, so its lowest one is left out of the rates.", "The top, with the layer, moves an atom of the slab by about 2.08 Å, so it doesn't simply lie on the face as that was cut."]}, "run_times": ["a search for a fragment's layers with the learned potential PET-MAD (96 atoms): 2,036 s on 16 vCPUs (AMD EPYC).", "anneals by molecular dynamics, and relaxations with a learned potential, and not DFT (86 atoms): 77 s on one shared H100.", "relaxations with a learned potential, and not DFT (86 atoms): 2 s on one shared H100.", "rev-vdW-DF2 relaxation of a slab in our DFT code, 5 runs (86 atoms): 74 to 149 s each on 16 vCPUs (AMD EPYC).", "rev-vdW-DF2 single point on a slab in our DFT code, with a search for lower electronic states, 6 runs (86 to 91 atoms): 26 to 407 s each on 16 vCPUs (AMD EPYC, Intel Xeon).", "a search for a fragment's poses with the learned potential PET-MAD (77 atoms): 675 s on 16 vCPUs (AMD EPYC).", "a search for a step's saddles with the learned potential PET-MAD, 2 runs (77 to 91 atoms): 1,013 to 3,116 s each on 16 vCPUs (AMD EPYC, Intel Xeon).", "a search for a fragment's poses among spectators with the learned potential PET-MAD (91 atoms): 708 s on 16 vCPUs (Intel Xeon).", "rev-vdW-DF2 search for a saddle and its ends in our DFT code, with the learned potential PET-MAD choosing the steps (91 atoms): 2,144 s on 16 vCPUs (Intel Xeon).", "r²SCAN+rVV10 single point on a slab in our DFT code, with a search for lower electronic states, 3 runs (86 to 91 atoms): 145 to 561 s each on 16 vCPUs (AMD EPYC, Intel Xeon).", "optB88-vdW single point on a slab in our DFT code, with a search for lower electronic states, 3 runs (86 to 91 atoms): 40 to 175 s each on 16 vCPUs (AMD EPYC, Intel Xeon).", "RPBE single point on a slab in our DFT code, with a search for lower electronic states, 3 runs (86 to 91 atoms): 42 to 57 s each on 16 vCPUs (AMD EPYC, Intel Xeon).", "rev-vdW-DF2 force constants of an adsorbate by finite differences in our DFT code (91 atoms): 2,032 s on 16 vCPUs (Intel Xeon)."]}